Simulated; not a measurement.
{"formula": "TaW3", "space_group": "Immm", "property": "thermal expansion", "method": {"name": "the quasi-harmonic approximation to first order (Grüneisen's relation), by finite displacements in r²SCAN", "program": "The DFT code for the forces and stresses, with our own scripts for the phonons and their sums", "known_error": "In our test of r²SCAN on 24 metals, mostly elements, the mean coefficient near 300 K was typically 10% from the measured one, and nine in ten were within 27%, while along an axis r²SCAN and PBEsol differed by up to 7 × 10⁻⁶/K in seven metals, and by 17 in a layered one."}, "notes": ["The phonons are frozen waves at 2 special wavevectors, in supercells of up to 16 atoms, with the crystal pulled and pushed by up to 0.8%.", "The modes and the stiffness are kept as at 0 K, so above 300 K a real crystal's coefficient usually rises further than these do.", "The full quasi-harmonic approximation, which lets the crystal soften as it swells and here, as a simplification, takes each frequency as a straight line in the strain, is no surer than the first order.", "In our test, a finer set of wavevectors typically moved the Grüneisen parameter of a group of modes by under 0.1, but by up to 0.4, and its mean frequency by up to 6%.", "The listed modes are at the volume of 0 K, and their Grüneisen parameters are for pressure from all sides. A single mode's is less sure than a group's, above all at a low frequency.", "In a metal the axes are much less sure than their mean.", "Left out are defects, melting and other changes of phase, and any anharmonicity beyond the modes' shift with strain.", "A mean coefficient is over the directions, and at one temperature unless a range is named. The bulk moduli are Reuss's bound. Those at 0 and 300 K are the static lattice's at those temperatures' volumes, so they have only the softening that comes from swelling. The modes are grouped by frequency, and their Grüneisen parameters are weighted by heat capacity. Those, the thermal pressures and any compliances are at the volume of 0 K with zero-point motion, and the mean coefficient is the thermal pressure over three times the modulus there.", "Wavevectors q are in the reciprocal axes of the conventional cell.", "The values leave out spin–orbit coupling."], "structure": {"cell": {"a": 3.196, "b": 4.516, "c": 9.052}, "sites": [["Ta", "2a", 0, 0, 0], ["W", "2c", 0.5, 0.5, 0], ["W", "4j", 0.5, 0, 0.2535]], "relaxed_in": "r²SCAN", "starting_structure": "a calculated one from the Open Quantum Materials Database"}, "values": {"mean_linear_expansion_at_300_K_1e-6_per_K": 4.5, "expansion_by_axis_at_300_K_1e-6_per_K": {"a": 4.6, "b": 4.8, "c": 4.0}, "thermal_pressure_by_axis_at_300_K_MPa_per_K": {"a": 3.9, "b": 4.0, "c": 3.7}, "compliances_at_0_K_per_TPa": {"S11": 2.56, "S22": 3.04, "S33": 3.09, "S12": -0.68, "S13": -0.71, "S23": -1.21}, "mean_linear_expansion_by_temperature_1e-6_per_K": {"100 K": 3.0, "200 K": 4.2, "300 K": 4.5, "400 K": 4.6, "500 K": 4.6, "700 K": 4.7, "1000 K": 4.8, "1300 K": 4.8}, "mean_linear_expansion_from_300_to_1000_K_1e-6_per_K": 4.7, "fully_quasi_harmonic_expansion_at_300_K_1e-6_per_K": 4.6, "mean_gruneisen_parameter_at_300_K": 1.59, "mean_frequency_by_third_of_the_modes_cm-1": {"lowest": 126, "middle": 164, "highest": 196}, "gruneisen_parameter_by_third_of_the_modes": {"lowest": 1.3, "middle": 1.6, "highest": 1.9}, "part_of_mean_expansion_by_third_of_the_modes_1e-6_per_K": {"lowest": 1.2, "middle": 1.5, "highest": 1.7}, "thermal_pressure_at_300_K_MPa_per_K": 3.9, "zero_point_swelling_percent_of_volume": 0.17, "volume_at_300_K_Å3_per_atom": 16.4, "density_at_300_K_g_per_cm3": 18.54, "static_bulk_modulus_GPa": 289, "bulk_modulus_at_0_K_GPa": 287, "bulk_modulus_at_300_K_GPa": 285, "heat_capacity_at_constant_pressure_at_300_K_J_per_K_mol_atoms": 24.1, "specific_heat_at_300_K_J_per_g_K": 0.132, "electrons_part_of_heat_capacity_J_per_K_mol_atoms": 0.3, "calculated_wavevectors": [{"at": "q = (1/4, 1/4, 1/2)", "percent_of_zone": 50.0, "modes_as_cm-1_and_gruneisen_parameter": [[96, 1.5], [102, 1.0], [147, 1.4], [149, 1.2], [159, 1.7], [160, 1.8], [163, 1.6], [168, 1.7], [181, 1.28], [193, 2.14], [198, 2.01], [210, 1.92]]}, {"at": "q = (1/4, 1/4, 1)", "percent_of_zone": 50.0, "modes_as_cm-1_and_gruneisen_parameter": [[126, 1.6], [128, 1.2], [129, 1.1], [133, 1.4], [150, 1.2], [157, 1.5], [177, 1.77], [182, 1.85], [190, 1.88], [190, 1.87], [197, 1.84], [211, 1.81]]}]}, "ground_state": {"method": "r²SCAN", "program": "dft", "energy_above_hull_meV_per_atom": 5, "magnetic_order": "none"}, "notes_on_the_results": {"notes": ["The wavevectors were chosen by the learned potentials PET-OMAD and PET-MAD, which give 5.0 and 6.2 × 10⁻⁶/K for the mean coefficient at 300 K, on structures that the potentials relaxed and DFT didn't. In our tests such a set typically missed a denser one's mean coefficient by 1%, and one time in ten by 4%, and an axis by three times as much.", "No mode at these wavevectors has a negative Grüneisen parameter.", "In DFT the crystal has no imaginary mode at the wavevectors that were calculated for these numbers, near the volume that zero-point motion gives it. The electrons are smeared by 0.25 eV, which can hide an instability that comes from states near the Fermi level. The crystal is stable throughout the zone in the learned potentials PET-OMAD, PET-MAD and PET-OMat, on structures that the potentials relaxed and DFT didn't.", "A separate calculation of its harmonic spectrum, by frozen waves, found no imaginary mode at its own wavevectors."]}, "run_times": {"this_property": ["The learned potential PET-OMAD, relaxation, and quasi-harmonic phonons in supercells (4-atom unit cell): 55 s on 4 vCPUs (AMD EPYC).", "The learned potential PET-MAD, relaxation, and quasi-harmonic phonons in supercells (4-atom unit cell): 78 s on 4 vCPUs (AMD EPYC).", "The learned potential PET-OMat, relaxation, and quasi-harmonic phonons in supercells (4-atom unit cell): 49 s on 4 vCPUs (AMD EPYC).", "r²SCAN single point, 10 runs (4 atoms, 2,560 k-points): 13 to 59 s each on 4 vCPUs, summing to 3.9 min.", "r²SCAN single point, 8 runs (4 atoms, 2,560 k-points): 25 to 27 s each on 4 vCPUs (AMD EPYC), summing to 3.5 min.", "r²SCAN single point, 60 runs (16 atoms): from 11 s (112 k-points) to 25 s (108 k-points) on 16 vCPUs (AMD EPYC), summing to 20 min.", "Together these used 5.9 vCPU-hours."]}}